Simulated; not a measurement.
{"formula": "FrCeAgS3", "space_group": "Cmcm", "property": "refractive index and optical absorption", "method": {"name": "r²SCAN+rVV10 by independent particles, moved to HSE06's gap, without excitons, local fields, phonons or spin–orbit coupling", "program": "dft", "known_error": "In our tests on 54 crystals with direct gaps over 1.2 eV, it missed the refractive index measured below the gap by 3% on average, while Abbe numbers were about a quarter too high, and absorption near the edge was often only half the measured."}, "notes": ["The onsets share the error of HSE06's gap. In our three tests on gaps that end in an empty f level, HSE06 without spin–orbit coupling lay 0 to 1.1 eV above the measured optical gap.", "Coordinates of k are in the reciprocal axes of the conventional cell.", "The remaining notes are on the crystal's structure and ground state.", "Nearly all the compounds of Fr from which the hull is built are copies of like elements' compounds, so a missing competing phase is likelier than usual.", "r²SCAN leaves the 4f electron of trivalent Ce at the Fermi level, which can make an insulator a metal. A partly filled 4f shell has several states in r²SCAN, and a calculation can end in one that is up to 0.1 eV per atom above the lowest.", "r²SCAN+rVV10 puts Cu's and Ag's filled d levels too high, so such a compound's gap is typically 0.6 to 1.1 eV too narrow, and can close.", "With spin–orbit coupling a gap in r²SCAN+rVV10 is usually too narrow, so it needn't be nearer the real one than the gap without."], "caution": "Some of these results are doubtful; see the notes after them.", "values": {"refractive_index_at_long_wavelengths": 2.46, "electronic_permittivity": 6.03, "refractive_index_at_589_nm": 3.05, "refractive_index_at_589_nm_by_polarisation": {"along a": 3.21, "along b": 2.45, "along c": 3.41}, "birefringence_at_long_wavelengths": 0.333, "birefringence_at_589_nm": 0.966, "abbe_number": null, "onset_of_direct_absorption_at_1_per_μm_eV": 2.04, "onset_above_band_gap_eV": 0.24, "onset_of_direct_absorption_at_10_per_μm_eV": 2.26, "direct_absorption_at_589_nm_per_μm": 2.1, "efficiency_of_an_ideal_solar_cell_0.5_μm_thick_by_direct_absorption_percent": 18.8}, "structure": {"cell": {"a": 4.156, "b": 15.364, "c": 10.582}, "sites": [["Fr", "4c", 0, 0.2587, 0.25], ["Ag", "4c", 0, 0.5423, 0.25], ["Ce", "4a", 0, 0, 0], ["S", "4c", 0, 0.9464, 0.25], ["S", "8f", 0, 0.3851, 0.5402]], "relaxed_in": "r²SCAN+rVV10", "starting_structure": "a guess, made by putting other elements into another crystal's structure, with its cell estimated from like compounds, by learned potentials and a fit to DFT's volumes"}, "ground_state": {"method": "r²SCAN+rVV10", "program": "dft", "energy_above_hull_meV_per_atom": 0, "magnetic_order": "none"}, "notes_on_the_results": {"notes": ["Every transition is moved up by 1.00 eV, which makes the least direct gap 2.00 eV, as in HSE06. The band gap in HSE06 is 1.80 eV, and without phonons nothing is absorbed between the two.", "The transition across r²SCAN+rVV10's least direct gap, at a point near k = (0, 1, 0.25), is weak: its Kane energy 2|p|²/m is 0.04 eV, as a mean over polarisations (0.00 along a, 0.01 along b and 0.12 along c). That is summed over the 2 transitions within about 0.03 eV of the lowest. No transition at that point up to 3.0 eV higher has a mean Kane energy of 1 eV.", "Some polarisation reaches 1 per μm at 2.01 eV, and at 2.19 eV all of them do, a spread of 0.18 eV. By axis, it is first reached at 2.11 eV along a, 2.19 eV along b and 2.01 eV along c.", "Up to 9 eV, the mean ε₂, smoothed by 0.1 eV, has peaks of 4.6 at 2.5 eV, 3.8 at 3.4 eV, 5.2 at 5.9 eV and 5.2 at 7.5 eV.", "Light of 589 nm lies above the direct gap, so the index there is the real part of a complex one, which we haven't tested and which can change fast with the wavelength. The mean index doesn't rise from 656 nm to 486, where it is 2.78 and 2.65, so it has no Abbe number.", "Sunlight (AM1.5G) offers 19.6 mA/cm² above the band gap of 1.80 eV, of which a film 500 nm thick on a mirror, with no reflection at its front, absorbs 13.7 by direct transitions. With only the radiative loss of a perfect absorber with that gap, a film's efficiency would be 18.8%. That is as uncertain as the absorption near the edge.", "The shift exceeds the gap that it corrects, so the strength of the absorption near the edge is uncertain. r²SCAN+rVV10 misplaces the f levels of Ce, so the transitions from or to them are unreliable.", "Spin–orbit coupling, which is left out, narrows the least direct gap by 0.15 eV, and may move the onsets by as much.", "The remaining notes are on the crystal's structure and ground state.", "Its Ce comes out tetravalent, with no moment, which is doubtful in a compound without N, O, F or Cl: in our tests Ce was trivalent in all 30 such compounds that had a gap and a measured structure, though most of their formulas ask for that. So the real crystal, if it exists, may have moments on Ce, and then a narrower gap or none, whatever the method's usual error."]}, "run_times": {"this_property": ["HSE06 single point with band energies (12 atoms, 81 k-points, bands at 9 k-points): 12 min on 32 vCPUs (Intel Xeon).", "r²SCAN+rVV10 single point with independent-particle optics, 2 runs (12 atoms, 120 k-points): 88 s (1 k-point for the optics, 43 empty bands) and 16 min (85 empty bands, k·p interpolation between the k-points) on 4 vCPUs (Intel Xeon).", "Together these used 7.8 vCPU-hours."]}}